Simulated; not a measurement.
{"material": "BeO with Zn on 4.17% of the cation sites, stress-free", "series": ["BeO with n Zn on cation sites, in a cell of 48 formula units, stress-free: the number n changes"], "method": "Plane-wave PAW DFT in our DFT code, with static nuclei, in a neutral periodic cell of 48 formula units, Be46Zn2O48. Structures were searched with the learned potential PET-MAD, which also proposed the steps, and relaxed on r²SCAN+rVV10's forces at the k-point (¼, ¼, ¼). Values in r²SCAN, PBEsol and LDA are each relaxed again in that functional, on its own lattice, and HSE06's are single points on the r²SCAN+rVV10 structures. Energies, gaps and charges are taken on four k-points that include Γ, after a search for lower electronic states, which also tries spin in the main method, and in the others if the gap is narrow. A gap is between the last filled and the first empty level there, a defect's included. The smooth cutoff is centred at 570 eV, or 510 eV in HSE06. The cell's size and c/a are free, and it keeps its hexagonal shape. The cations are in one fixed quasi-random arrangement. Coordinations are Hoppe's effective ones, with their weighted bond lengths. The dopants' and vacancies' sites aren't searched again in the reversed state, so it can differ in energy. Uniform reversal is a climbing elastic band on which the columns of atoms along c are held in step. The atoms are otherwise free. A barrier is its top over the starting state. That top wasn't tested for a second unstable direction, so a lower way may lie beside it. The polarisation is half the charge that a reversal moves along c, by Berry phases. Those phases, and the images' and the reversed state's energies, are at (¼, ¼, ¼). The steepest slope is the field along c at which the band's own path would run downhill throughout. Nothing is relaxed in a field, so it only estimates the intrinsic coercive field. Real films switch by nuclei and moving walls, at lower fields. The free path holds no atoms, and its barrier depends on the cell's size. It was searched with PET-MAD, on which its way between the saddles rests. The other methods have only the saddle that is highest in the main one.", "known_errors": ["The checks against measurements give mean differences, for r²SCAN+rVV10 unless another method is named. Our marks were set beforehand. A value's is in brackets, and changes between compositions or stresses have to be within 50% of their size, with 80% going the right way.", "The polarisation, against the remanent one of AlScN, AlBN, AlYN, AlGdN, GaScN and ZnMgO films: 7% off on 15 values (mark 10%); the changes are 37% off; 6 of 6 go the right way. This met our marks.", "The steepest slope of a uniform reversal's energy against its polarisation, in stress-free cells, against alloy films' coercive fields: 4.0 times as large on 9 values (mark 50%). This missed our marks. In clamped AlScN it's 6 times. Films switch by nuclei and moving walls.", "That slope's relative changes, against those of coercive fields: the changes are 39% off; 12 of 14 go the right way. This met our marks.", "Barriers have no measured values. Other dopants weren't checked, nor the effects of vacancies.", "VASP's r²SCAN+rVV10 differs by 1% on 6 barriers (of 228 meV per formula unit on average).", "In undoped crystals, on 24 barriers (of 409 meV per formula unit on average), the differences from the RPA are 3% for r²SCAN+rVV10, 4% for r²SCAN, 8% for PBEsol, 4% for LDA and 2% for HSE06.", "The free path is searched twice, the second time harder, and the lower sound one is kept. ", "Our DFT code warns that the Berry phases' mesh is coarse, but 2×2×4 k-points changed 7 polarisations by 0.2% at most.", "Another quasi-random arrangement of the dopants changed 12 uniform barriers by 4% on average, and 19 meV per formula unit at most."], "starting_state": {"r²SCAN+rVV10": {"a_A": 2.71, "c_A": 4.403, "c_over_a": 1.624, "mean_u": 0.3775, "least_and_most_buckling_of_a_column_A": [0.42, 0.57], "volume_per_cation_site_A3": 14.01, "by_element": {"Be": {"coordination": 4.0, "bond_A": 1.648, "bader_charge_e": 1.76}, "Zn": {"coordination": 4.0, "bond_A": 1.884, "bader_charge_e": 1.29}, "O": {"coordination": 3.9, "bond_A": 1.651, "bader_charge_e": -1.74}}}, "gap_eV": {"r²SCAN+rVV10": 7.34, "HSE06": 8.59}}, "uniform_reversal": {"by the layered hexagonal structure": {"motion": "Each buckled layer flattens, and buckles the other way.", "barrier_meV_per_formula_unit": {"r²SCAN+rVV10": 286.0, "r²SCAN": 264.7, "PBEsol": 290.5, "LDA": 326.2, "HSE06": 255.9}, "polarisation_uC_per_cm2": {"r²SCAN+rVV10": 122.3, "r²SCAN": 121.9, "PBEsol": 121.8, "LDA": 124.5}, "steepest_slope_as_a_field_there_and_back_MV_per_cm": {"r²SCAN+rVV10": [51.6, 51.7], "r²SCAN": [52.0, 51.2], "PBEsol": [49.9, 49.7], "LDA": [48.5, 48.3]}, "reversed_state's_energy_meV_per_formula_unit": {"r²SCAN+rVV10": 0.0, "r²SCAN": 0.0, "PBEsol": 0.0, "LDA": 0.0}, "r²SCAN+rVV10": {"anions'_mean_travel_against_the_cations_A": 1.079, "effective_charge_of_an_anion_over_that_travel_e": -1.98, "images": {"charge_switched_uC_per_cm2": [0.0, 4.0, 19.4, 42.4, 72.2, 102.3, 121.0, 147.3, 174.4, 201.7, 224.8, 240.2, 244.7], "energy_meV_per_formula_unit": [0.0, 18.7, 85.0, 176.7, 254.9, 284.2, 286.1, 281.9, 250.3, 177.8, 86.7, 19.9, 0.0], "largest_force_left_eV_per_A": 0.06}}, "top": {"r²SCAN+rVV10": {"a_A": 2.712, "c_A": 5.141, "c_over_a": 1.896, "mean_u": 0.4984, "least_and_most_buckling_of_a_column_A": [0.0, 0.01], "volume_per_cation_site_A3": 16.37, "by_element": {"Be": {"coordination": 3.0, "bond_A": 1.556, "bader_charge_e": 1.76}, "Zn": {"coordination": 3.0, "bond_A": 1.822, "bader_charge_e": 1.3}, "O": {"coordination": 2.9, "bond_A": 1.557, "bader_charge_e": -1.74}}}, "gap_eV": {"r²SCAN+rVV10": 6.2, "HSE06": 7.4}}}}, "lowest_free_path_found": {"search": "PET-MAD relaxed 10 paths, towards 1 reversed state. The one that was kept, by its r²SCAN+rVV10 top, began as the route by the layered hexagonal structure, taken by single columns. It has 21 high summits in PET-MAD, of which r²SCAN+rVV10 refined 1.", "barrier_meV_per_formula_unit": {"r²SCAN+rVV10": 56.9, "r²SCAN": 53.8, "PBEsol": 54.9, "LDA": 60.2, "HSE06": 51.3}, "r²SCAN+rVV10": {"barrier_eV_per_cell": 2.73, "barrier_over_the_lowest_uniform_one": 0.2, "columns_at_the_top": {"under a fifth of the way": 4, "on their way": 1, "over four fifths of the way": 19}}, "top": {"r²SCAN+rVV10": {"a_A": 2.716, "c_A": 4.467, "c_over_a": 1.645, "mean_u": 0.5774, "least_and_most_buckling_of_a_column_A": [-0.6, 0.6], "volume_per_cation_site_A3": 14.27, "by_element": {"Be": {"coordination": 3.9, "bond_A": 1.643, "bader_charge_e": 1.76}, "Zn": {"coordination": 4.0, "bond_A": 1.883, "bader_charge_e": 1.31}, "O": {"coordination": 3.8, "bond_A": 1.646, "bader_charge_e": -1.74}}}, "gap_eV": {"r²SCAN+rVV10": 7.09, "HSE06": 8.28}}}, "changes": {"from": "BeO, stress-free", "the barrier to uniform reversal by the layered hexagonal structure, in meV per formula unit": {"r²SCAN+rVV10": -16.8, "r²SCAN": -8.3, "PBEsol": -7.0, "HSE06": -30.8, "methods_agree_on_the_sign": "yes among these, but there is no value in LDA", "note": "The other case's record lists a doubt on this."}, "the barrier on the lowest free path found, in meV per formula unit": {"r²SCAN+rVV10": -5.4, "r²SCAN": -5.1, "PBEsol": -5.3, "LDA": -6.0, "HSE06": -5.3, "methods_agree_on_the_sign": "yes"}, "the polarisation that reverses by the layered hexagonal structure, in μC/cm²": {"r²SCAN+rVV10": -2.1, "r²SCAN": -2.1, "PBEsol": -2.0, "LDA": -2.0, "methods_agree_on_the_sign": "yes"}}, "r²SCAN+rVV10_structure_at_the_top_by_the_layered_hexagonal_structure": {"cell_A": [[8.136, 0.0, 0.0], [0.0, 9.395, 0.0], [0.0, 0.0, 10.281]], "fractional_positions": {"Be": "0.0006 0.9999 0.9654; 0.1669 0.2499 0.9635; 0.0040 0.1675 0.2136; 0.1664 0.4188 0.2145; 0.9941 0.0001 0.4735; 0.1617 0.2598 0.4755; 0.9999 0.1666 0.7257; 0.1665 0.4171 0.7252; 0.0001 0.5001 0.9643; 0.1668 0.7502 0.9660; 0.0058 0.6665 0.2154; 0.1653 0.9158 0.2196; 0.9960 0.4991 0.4754; 0.1610 0.7416 0.4731; 0.9994 0.6667 0.7244; 0.1657 0.9159 0.7190; 0.3330 0.0000 0.9671; 0.4995 0.2493 0.9646; 0.3291 0.1687 0.2190; 0.4950 0.4072 0.2144; 0.5050 0.2595 0.4745; 0.3335 0.1680 0.7200; 0.5005 0.4173 0.7253; 0.3333 0.5000 0.9643; 0.4990 0.7508 0.9704; 0.3270 0.6665 0.2150; 0.4954 0.9243 0.2196; 0.3333 0.5014 0.4753; 0.5043 0.7424 0.4694; 0.3336 0.6667 0.7245; 0.5012 0.9158 0.7197; 0.6664 0.9999 0.9656; 0.8335 0.2495 0.9646; 0.6666 0.1653 0.2137; 0.8383 0.4068 0.2136; 0.6730 0.0002 0.4738; 0.8336 0.2478 0.4747; 0.6667 0.1667 0.7257; 0.8331 0.4168 0.7263; 0.6665 0.4989 0.9699; 0.8342 0.7507 0.9710; 0.8390 0.9251 0.2156; 0.6710 0.4977 0.4703; 0.8348 0.7510 0.4694; 0.6670 0.6667 0.7212; 0.8332 0.9164 0.7240", "Zn": "0.3331 0.0024 0.4712; 0.6668 0.6642 0.2209", "O": "0.0048 0.0047 0.2142; 0.1662 0.2538 0.2144; 0.0014 0.1669 0.4740; 0.1636 0.4236 0.4737; 0.0000 0.0000 0.7231; 0.1664 0.2504 0.7231; 0.0004 0.1666 0.9637; 0.1668 0.4166 0.9644; 0.9986 0.4997 0.2139; 0.1665 0.7500 0.2147; 0.9951 0.6620 0.4731; 0.1417 0.9022 0.4706; 0.9996 0.5000 0.7242; 0.1666 0.7496 0.7226; 0.0000 0.6667 0.9652; 0.1674 0.9168 0.9664; 0.3284 0.0045 0.2254; 0.4970 0.2433 0.2141; 0.3333 0.1963 0.4730; 0.5029 0.4234 0.4734; 0.3334 0.0000 0.7121; 0.5005 0.2505 0.7234; 0.3330 0.1659 0.9644; 0.4995 0.4161 0.9648; 0.3342 0.4997 0.2151; 0.4750 0.7639 0.2153; 0.3332 0.6671 0.4728; 0.5251 0.9027 0.4720; 0.3334 0.5000 0.7228; 0.5008 0.7493 0.7228; 0.3332 0.6664 0.9650; 0.4992 0.9174 0.9656; 0.6667 0.9996 0.2148; 0.8364 0.2431 0.2139; 0.6657 0.1670 0.4725; 0.8338 0.4128 0.4735; 0.6668 0.0003 0.7230; 0.8332 0.2500 0.7238; 0.6666 0.1666 0.9653; 0.8336 0.4163 0.9650; 0.6668 0.4704 0.2147; 0.8582 0.7644 0.2169; 0.6716 0.6621 0.4633; 0.8335 0.9167 0.4727; 0.6670 0.5008 0.7238; 0.8326 0.7499 0.7217; 0.6666 0.6666 0.9771; 0.8334 0.9170 0.9655"}}, "run_times": ["one route's r²SCAN+rVV10 relaxations and elastic bands in our DFT code, with starts and steps from PET-MAD (96 atoms): 744 s on 8 vCPUs (AMD EPYC 9755).", "a search for paths with PET-MAD, and its r²SCAN+rVV10 saddles in our DFT code, 2 runs (96 atoms): 2,155 to 5,567 s each on 16 vCPUs (AMD EPYC 9755, Intel Xeon Platinum 8488C).", "r²SCAN+rVV10 single points in our DFT code, with a search for lower electronic states and Bader charges (96 atoms): 255 s on 8 vCPUs (AMD EPYC 9755).", "the phases, bands and saddle relaxed again in r²SCAN, in our DFT code, with steps from PET-MAD (96 atoms): 427 s on 8 vCPUs (AMD EPYC 9755).", "r²SCAN single points in our DFT code, with a search for lower electronic states (96 atoms): 46 s on 8 vCPUs (AMD EPYC 9755).", "the phases, bands and saddle relaxed again in PBEsol, in our DFT code, with steps from PET-MAD (96 atoms): 523 s on 8 vCPUs (AMD EPYC 9755).", "PBEsol single points in our DFT code, with a search for lower electronic states (96 atoms): 34 s on 8 vCPUs (AMD EPYC 9755).", "the phases, bands and saddle relaxed again in LDA, in our DFT code, with steps from PET-MAD (96 atoms): 364 s on 8 vCPUs (AMD EPYC 9755).", "LDA single points in our DFT code, with a search for lower electronic states (96 atoms): 28 s on 8 vCPUs (AMD EPYC 9755).", "HSE06 single points in our DFT code, with a search for lower electronic states (96 atoms): 22 s on one H100.", "r²SCAN+rVV10 single points in our DFT code, with a search for lower electronic states and Berry phases (96 atoms): 86 s on 8 vCPUs (AMD EPYC 9755).", "r²SCAN single points in our DFT code, with a search for lower electronic states and Berry phases (96 atoms): 101 s on 8 vCPUs (AMD EPYC 9755).", "PBEsol single points in our DFT code, with a search for lower electronic states and Berry phases (96 atoms): 60 s on 8 vCPUs (AMD EPYC 9755).", "LDA single points in our DFT code, with a search for lower electronic states and Berry phases (96 atoms): 80 s on 8 vCPUs (AMD EPYC 9755)."]}